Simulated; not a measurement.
{"defect": "interstitial H", "place": "2.9 Å into the In₀.₅Al₀.₅As from interface 1, the (001) interface of In₀.₅Ga₀.₅As under In₀.₅Al₀.₅As", "stack": "In₀.₅Al₀.₅As on In₀.₅Ga₀.₅As(001)", "series": ["interstitial H in a stack of In₀.₅Al₀.₅As on In₀.₅Ga₀.₅As(001), by its depth at interface 1, the (001) interface of In₀.₅Ga₀.₅As under In₀.₅Al₀.₅As"], "model": "The clean cell has 192 atoms and is 11.8 × 11.8 Å in the plane. It repeats 19 Å of In₀.₅Ga₀.₅As and 16 Å of In₀.₅Al₀.₅As, with no vacuum. The cell is a coherent (001) superlattice of 19 Å of In₀.₅Ga₀.₅As and 16 Å of In₀.₅Al₀.₅As, with InP's r²SCAN lattice constant in the plane (a = 5.907 Å). The In₀.₅Ga₀.₅As is stretched by 0.3%. The In₀.₅Al₀.₅As is stretched by 0.3%. An alloy is ordered, so that each site's four neighbours have their sublattice's mean composition, and its band edges differ somewhat from a random one's. It was built from the ideal lattices, and r²SCAN relaxed its atoms and its period.", "method": "Plane-wave PAW DFT in our DFT code, with waves that fade out about a cutoff of 510 eV and end at 561, the one k-point (¼, ¼, ¼) and 0.01 eV of Gaussian smearing. The meta-GGA r²SCAN and the screened hybrid HSE06 each relaxed all the atoms, at a fixed lattice. The learned potential PET-MAD, which knows no charge, relaxed 72 starts near this site and proposed 32 forms. Rough neutral single points, and then the relaxed states' orbitals, suggested which charges could be stable with the Fermi level between about -0.2 and 1.2 eV on HSE06's scale below. No charge past ±4 was tried, nor past ±2 in a cell that differs from the clean one only by an O atom or an added H. r²SCAN relaxed the likeliest forms, and some that were built by rule, with the charge +1, 0 or −1. In each charge that it held, it also relaxed any new form among the lowest two that another learned potential found from those forms and 32 or more distortions. That search had two rounds, whose starts and forms are counted together, repeats included. The second had more and other distortions, and handed up to twice as many forms to r²SCAN. HSE06 relaxed the lowest of them and further starts, with the charge +1, 0 or −1. Each charge's lowest state was then solved again, in every functional, with a free spin and a search for lower electronic states. A charge counts only if it stays at the defect. Its periodic images are removed by this study's own solution of Komsa and Pasquarello's model, with a Gaussian charge and a fitted dipole between layers of calculated permittivity, lined up at the far atoms. As a check, HSE06 relaxed each state again in a cell of twice the area, without that search. A layer's band edges are calculated apart, in the same functional on a k-mesh, and lined up by the potential at its inner atoms. They are the bulk material's, and lack a thin layer's confinement, though a monolayer's are those of the lone sheet. A crystal's have r²SCAN's shift from spin–orbit coupling, which nothing else has, and a glass's lie in the tails of its bands. No energy has vibrations or temperature.", "known_errors": "Against 10 measured levels of dangling bonds at Si and SiC under SiO₂, HSE06 was 0.58 eV off on average (28% of the gap). That failed our check, as it did no better between like cases than predicting no change. On Si its +1/0 levels were on average 0.31 eV too low (28%), and its 0/−1 levels 0.13 eV too high (12%). On SiC those of a C adatom over a second-layer C, which may not be the measured centre, were 2.01 eV too high (62%). Against 46 measured levels of main-group defects in bulk crystals, placed in the middle of such stacks' channels, HSE06 gave a value for 43, and was 0.13 eV off on average (7% of the gap). That missed our marks, but beat predicting no change between like cases. Against 24 measured levels of transition metals placed likewise, HSE06 was 0.18 eV off on average (13% of the gap). That passed our check. Against 7 measured valence offsets of heterojunctions, HSE06 was 0.12 eV off on average (23% of their size). That missed our marks, but beat predicting no change between like cases. HSE06's isotropic hyperfine couplings were a median of 22% from 9 measured ones. That missed our marks, but beat predicting no change between like cases. This stack's HSE06 barrier for holes from In₀.₅Ga₀.₅As into In₀.₅Al₀.₅As, as a mean over its interfaces, is 0.00 eV (1%) over the median of 2 laboratories' measurements. A 4×4 k-mesh moved r²SCAN's formation energies of seven defects by up to 0.03 eV (about 1%) in a stack on Si that is 12 Å wide, and a Si vacancy's by 0.18 eV (about 5%) in one of 11 Å. The search for forms had one round unless the method says two, and it can miss a lower one, above all in a glass. After one round, a harder search put some charge over 0.1 eV lower in r²SCAN in 18 of 70 random defects, by 0.55 eV on average (19% of those formation energies) and up to 1.3. After two, a third round did so in 8 of 50 others, by 0.47 eV on average (23% of those formation energies) and up to 1.0. A state with fewer than two unpaired electrons had our DFT code's light search for lower electronic states, and its standard one lowered none of 180 such states. In 139 defects, VASP's r²SCAN levels on the same structures differed by 0.02 eV on average (0.8% of the first layer's HSE06 gap).", "notes": ["In charge −1 it lies 5.1 Å into the In₀.₅Al₀.₅As from interface 1, the (001) interface of In₀.₅Ga₀.₅As under In₀.₅Al₀.₅As.", "At a level outside the gap of In₀.₅Ga₀.₅As, one of the two charges would in time give its carrier to those bands. It stays at the defect here, since this thin cell's gap is wider or its own atoms hold it."], "conventions": "Edges, levels and orbitals count from each functional's own valence edge of In₀.₅Ga₀.₅As, where that layer comes nearest to the defect. A formation energy has the Fermi level there, and exchanges atoms with H₂ molecules. Atoms keep their numbers in the clean stack. The near atoms' places count from the defect's centre, with z across the layers. Each is at its periodic image nearest that, so a bond may cross the cell's edge. An IAO charge is an atom's charge in our DFT code's intrinsic atomic orbitals. A distortion includes any shift of whole layers against each other, which so small a cell can exaggerate.", "band_edges_eV": {"HSE06": {"In₀.₅Ga₀.₅As": {"valence": 0.0, "conduction": 0.51}, "In₀.₅Al₀.₅As": {"valence": -0.22, "conduction": 1.11}}, "HISS": {"In₀.₅Ga₀.₅As": {"valence": 0.0, "conduction": 0.83}, "In₀.₅Al₀.₅As": {"valence": -0.24, "conduction": 1.47}}, "TASK": {"In₀.₅Ga₀.₅As": {"valence": 0.0, "conduction": 0.82}, "In₀.₅Al₀.₅As": {"valence": -0.26, "conduction": 1.62}}, "r²SCAN": {"In₀.₅Ga₀.₅As": {"valence": 0.0, "conduction": 0.19}, "In₀.₅Al₀.₅As": {"valence": -0.22, "conduction": 0.85}}, "G₀W₀ from HSE06, in the bulk crystal, on HSE06's scale, with no like correction to the defect's levels": {"known_error": "G₀W₀'s edges aren't shown to be better than the hybrids'. It has no vertex terms or vibrations, its gap of Si is 1.41 eV, or 26% over the 1.12 measured at room temperature, and a start from r²SCAN made seven crystals' gaps 6 to 15% narrower.", "In₀.₅Ga₀.₅As": {"valence": -0.54, "conduction": 0.13}, "In₀.₅Al₀.₅As": {"valence": -0.81, "conduction": 0.78}}}, "lowest held charges as the Fermi level rises through the gap of In₀.₅Ga₀.₅As": {"HSE06": ["+1"], "HISS": ["+1", "−1"], "TASK": ["+1", "−1"], "r²SCAN": ["+1"]}, "charge_transition_levels": [{"charges": "+1/0", "eV": {"HSE06": 1.17, "HISS": 1.31, "TASK": 1.22, "r²SCAN": 0.91}, "against In₀.₅Ga₀.₅As": {"over the conduction edge": ["HSE06", "HISS", "TASK", "r²SCAN"]}, "in_HSE06": {"both_charges_can_be_the_lowest": false, "mass_weighted_distortion_angstrom_root_u": 10.0, "note": "The two charges differ in their bonds, so the distortion and any relaxation energy include that rebonding, which may have a barrier.", "from the edges of In₀.₅Ga₀.₅As, eV": {"over_valence": 1.17, "under_conduction": -0.65}, "from the edges of In₀.₅Al₀.₅As, eV": {"over_valence": 1.39, "under_conduction": -0.06}, "at the fixed atoms of charge 0": {"vertical_level_eV": 0.56, "relaxation_energy_eV": 0.61}, "eV in a cell of twice the area": 1.19}}, {"charges": "+1/−1", "eV": {"HSE06": 0.57, "HISS": 0.76, "TASK": 0.47, "r²SCAN": 0.35}, "against In₀.₅Ga₀.₅As": {"over the conduction edge": ["HSE06", "r²SCAN"], "in the gap": ["HISS", "TASK"]}, "in_HSE06": {"both_charges_can_be_the_lowest": true, "mass_weighted_distortion_angstrom_root_u": 10.7, "note": "The two charges differ in their bonds, so the distortion and any relaxation energy include that rebonding, which may have a barrier.", "from the edges of In₀.₅Ga₀.₅As, eV": {"over_valence": 0.57, "under_conduction": -0.05}, "from the edges of In₀.₅Al₀.₅As, eV": {"over_valence": 0.79, "under_conduction": 0.54}, "eV in a cell of twice the area": 0.56}}, {"charges": "0/−1", "eV": {"HSE06": -0.03, "HISS": 0.22, "TASK": -0.28, "r²SCAN": -0.21}, "against In₀.₅Ga₀.₅As": {"under the valence edge": ["HSE06", "TASK", "r²SCAN"], "in the gap": ["HISS"]}, "in_HSE06": {"both_charges_can_be_the_lowest": false, "mass_weighted_distortion_angstrom_root_u": 9.6, "note": "The two charges differ in their bonds, so the distortion and any relaxation energy include that rebonding, which may have a barrier.", "from the edges of In₀.₅Ga₀.₅As, eV": {"over_valence": -0.03, "under_conduction": 0.55}, "from the edges of In₀.₅Al₀.₅As, eV": {"over_valence": 0.19, "under_conduction": 1.14}, "eV in a cell of twice the area": -0.07}}], "U = E(q+1) + E(q−1) − 2E(q), in eV, by q": {"0": {"HSE06": -1.2, "HISS": -1.1, "TASK": -1.5, "r²SCAN": -1.12}}, "charge_states": [{"charge": "+1", "formation_energy_eV": {"HSE06": 0.73, "HISS": 0.6, "r²SCAN": 0.92}, "in_HSE06": {"net_spin_moment_mu_B": 0, "atoms": [{"atom": "H193", "bonds_angstrom": {"As117": 1.526, "In123": 2.09}, "bond_angles_degrees": [156.2], "iao_charge": -0.04}, {"atom": "As117", "bonds_angstrom": {"H193": 1.526, "Al126": 2.503, "Al109": 2.507, "In108": 2.666}, "bond_angles_degrees": [97.5, 98.3, 110.6, 113.0, 114.4, 119.9], "iao_charge": -0.08, "iao_charge_in_the_clean_stack": -0.29}, {"atom": "In123", "bonds_angstrom": {"H193": 2.09, "As131": 2.567, "As115": 2.568, "As133": 2.592}, "bond_angles_degrees": [81.6, 104.3, 105.0, 115.8, 119.0, 121.0], "iao_charge": 0.36, "iao_charge_in_the_clean_stack": 0.25}], "new_bonds_angstrom": {"As117–H193": 1.53, "In123–H193": 2.09}, "broken_bonds_angstrom": {"As117–In123": 3.54}, "largest_move_of_a_host_atom_angstrom": {"within 5 Å": 0.59, "beyond": 0.08}, "included_correction_for_periodic_images_eV": 0.04, "near_atoms_angstrom": {"As117": [0.32, -0.61, -0.89], "Al126": [-0.91, 0.8, 0.78], "H193": [0.95, -1.58, 0.11], "As134": [0.53, 2.19, 2.22], "As129": [-2.17, -0.75, 2.23], "In108": [2.21, 0.75, -2.2], "As114": [-2.21, 2.24, -0.73], "Al109": [-0.92, -2.28, -2.28], "In123": [2.52, -2.55, 1.1], "As102": [0.54, 2.17, -3.64], "In124": [2.14, 3.67, 0.78], "In140": [2.11, 0.73, 3.74], "Al110": [-0.82, 3.67, -2.2], "As113": [-2.18, -3.71, -0.71], "As97": [-2.23, -0.74, -3.69], "As116": [3.75, 2.21, -0.69], "As133": [0.53, -3.75, 2.25], "As131": [3.81, -0.68, 2.3], "As115": [3.79, -3.77, -0.77]}}, "change of HSE06's formation energy in a cell of twice the area, eV": 0.02, "higher_forms_without_the_electronic_search": {"HSE06": [{"eV_higher": 0.08, "net_spin_moment_mu_B": 0, "new_bonds_angstrom": {"As117–H193": 1.54}, "broken_bonds_angstrom": {"As117–Al126": 3.47}}], "r²SCAN": [{"eV_higher": 0.05, "net_spin_moment_mu_B": 0, "new_bonds_angstrom": {"In121–H193": 2.05, "As129–H193": 1.53}, "broken_bonds_angstrom": {"In121–As129": 3.53}}, {"eV_higher": 0.08, "net_spin_moment_mu_B": 0, "new_bonds_angstrom": {"As133–H193": 1.55, "Al141–H193": 1.92}, "broken_bonds_angstrom": {"As133–Al141": 3.45}}]}}, {"charge": "0", "formation_energy_eV": {"HSE06": 1.89, "HISS": 1.91, "r²SCAN": 1.83}, "in_HSE06": {"net_spin_moment_mu_B": 1, "atoms": [{"atom": "H193", "bonds_angstrom": {"Al126": 1.675, "As117": 1.806}, "bond_angles_degrees": [173.2], "iao_charge": -0.13}, {"atom": "As117", "bonds_angstrom": {"H193": 1.806, "Al109": 2.424, "In123": 2.587, "In108": 2.593}, "bond_angles_degrees": [93.9, 96.6, 106.6, 112.7, 119.7, 120.0], "iao_charge": -0.18, "iao_charge_in_the_clean_stack": -0.29}, {"atom": "Al126", "bonds_angstrom": {"H193": 1.675, "As134": 2.445, "As114": 2.458, "As129": 2.469}, "bond_angles_degrees": [101.6, 102.4, 106.4, 113.2, 113.6, 117.5], "iao_charge": 0.32, "iao_charge_in_the_clean_stack": 0.34}], "new_bonds_angstrom": {"As117–H193": 1.81, "Al126–H193": 1.68}, "broken_bonds_angstrom": {"As117–Al126": 3.48}, "largest_move_of_a_host_atom_angstrom": {"within 5 Å": 0.63, "beyond": 0.14}, "hirshfeld_spins": {"As117": 0.39, "Al126": 0.16, "H193": 0.08}, "hyperfine_couplings_MHz": [{"atom": "As117", "isotope": "As-75", "isotropic": 424.0, "principal_values": [280.8, 285.2, 706.1]}, {"atom": "Al126", "isotope": "Al-27", "isotropic": 333.8, "principal_values": [309.4, 309.6, 382.4]}, {"atom": "As101", "isotope": "As-75", "isotropic": 105.7, "principal_values": [102.2, 104.3, 110.7]}, {"atom": "H193", "isotope": "H-1", "isotropic": 62.6, "principal_values": [45.1, 45.2, 97.6]}], "localised_orbitals": [{"eV": 0.64, "spin": "up", "filling": 1.0, "share_on_the_near_atoms": 0.74, "largest_shares": {"As117": 0.33, "H193": 0.17, "Al126": 0.09}}], "included_correction_for_periodic_images_eV": 0.0, "near_atoms_angstrom": {"H193": [0.0, 0.0, 0.0], "Al126": [-0.97, 0.96, 0.97], "As117": [0.88, -1.15, -1.08], "As114": [-2.22, 2.26, -0.7], "In108": [2.23, 0.72, -2.26], "As129": [-2.23, -0.72, 2.28], "In123": [2.23, -2.34, 0.78], "As134": [0.54, 2.31, 2.34], "Al109": [-0.82, -2.37, -2.31], "As102": [0.53, 2.17, -3.63], "As97": [-2.17, -0.77, -3.64], "In124": [2.12, 3.69, 0.77], "In140": [2.11, 0.73, 3.72], "Al110": [-0.82, 3.67, -2.18], "As133": [0.52, -3.7, 2.23], "As113": [-2.17, -3.7, -0.72], "As116": [3.72, 2.2, -0.7]}}, "change of HSE06's formation energy in a cell of twice the area, eV": 0.05, "higher_forms_without_the_electronic_search": {"HSE06": [{"eV_higher": 0.08, "net_spin_moment_mu_B": 1, "new_bonds_angstrom": {"As133–H193": 1.6}}, {"eV_higher": 0.14, "net_spin_moment_mu_B": 1, "new_bonds_angstrom": {"As117–H193": 1.51}, "broken_bonds_angstrom": {"As117–In123": 3.95}}], "r²SCAN": [{"eV_higher": 0.11, "net_spin_moment_mu_B": 1, "new_bonds_angstrom": {"As133–H193": 1.6}}, {"eV_higher": 0.21, "net_spin_moment_mu_B": 1, "new_bonds_angstrom": {"As117–H193": 1.51}, "broken_bonds_angstrom": {"As117–In123": 3.93}}, {"eV_higher": 0.27, "net_spin_moment_mu_B": 1, "new_bonds_angstrom": {"In121–H193": 1.88, "As129–H193": 1.66}, "broken_bonds_angstrom": {"In121–As129": 3.53}}]}}, {"charge": "−1", "formation_energy_eV": {"HSE06": 1.86, "HISS": 2.12, "r²SCAN": 1.62}, "in_HSE06": {"net_spin_moment_mu_B": 0, "atoms": [{"atom": "H193", "bonds_angstrom": {"Al141": 1.819, "Al126": 1.88}, "bond_angles_degrees": [119.7], "iao_charge": -0.25}], "new_bonds_angstrom": {"Al126–H193": 1.88, "Al141–H193": 1.82}, "largest_move_of_a_host_atom_angstrom": {"within 5 Å": 0.56, "beyond": 0.12}, "included_correction_for_periodic_images_eV": 0.04, "near_atoms_angstrom": {"As117": [0.56, -0.85, -0.75], "Al126": [-0.61, 0.38, 1.06], "H193": [0.34, -0.78, 2.2], "As114": [-2.03, 2.08, -0.59], "In108": [2.12, 0.7, -2.16], "As134": [0.55, 2.21, 2.27], "In123": [2.17, -2.29, 0.73], "Al109": [-0.83, -2.27, -2.2], "As129": [-2.44, -0.74, 2.22], "Al141": [-0.58, -1.88, 3.32], "As102": [0.53, 2.17, -3.64], "Al110": [-0.86, 3.6, -2.14], "In124": [2.12, 3.66, 0.77], "As97": [-2.19, -0.76, -3.63], "As113": [-2.19, -3.71, -0.71], "As133": [0.56, -3.76, 2.17], "As116": [3.72, 2.19, -0.71], "In140": [2.16, 0.76, 3.73]}}, "change of HSE06's formation energy in a cell of twice the area, eV": 0.01, "higher_forms_without_the_electronic_search": {"r²SCAN": [{"eV_higher": 0.06, "net_spin_moment_mu_B": 0, "new_bonds_angstrom": {"Al126–H193": 1.69}, "broken_bonds_angstrom": {"As114–Al126": 2.91}}, {"eV_higher": 1.22, "net_spin_moment_mu_B": 0, "new_bonds_angstrom": {"Al126–H193": 1.57}, "broken_bonds_angstrom": {"As117–Al126": 4.14}}, {"eV_higher": 1.28, "net_spin_moment_mu_B": 0, "new_bonds_angstrom": {"As133–H193": 1.65}}]}}], "agreement_of_the_functionals": {"formation_energies_of_one_sign": "3 of 3"}, "run_times": ["r²SCAN relaxation in our DFT code (192 atoms): 98 s on 16 vCPUs (AMD EPYC).", "search of the defect's forms with the learned potential PET-MAD, 2 runs (193 atoms): 189 to 298 s each on 16 vCPUs (AMD EPYC).", "r²SCAN single point with a search for lower states in our DFT code (192 atoms): 137 s on 32 vCPUs (AMD EPYC).", "r²SCAN rough single points on the proposed forms in our DFT code, 5 runs (193 atoms): 286 to 347 s each on 16 vCPUs (AMD EPYC 9755, Intel Xeon 6975P-C).", "r²SCAN relaxation in our DFT code, 26 runs (193 atoms): 13 to 26 s each on one H100.", "relaxations with a learned potential, and not DFT, 6 runs (193 atoms): 6 to 18 s each on one shared H100.", "r²SCAN single point with a search for lower states in our DFT code, 4 runs (193 atoms): 17 to 28 s each on one H100.", "HSE06 relaxation in our DFT code (192 atoms): 211 s on 32 vCPUs (AMD EPYC).", "HSE06 single point with a search for lower states in our DFT code (192 atoms): 59 s on one H200.", "HSE06 relaxation in our DFT code, 11 runs (193 to 385 atoms): 20 to 138 s each on one H100.", "HSE06 single point with a search for lower states in our DFT code, 4 runs (193 atoms): 66 to 91 s each on one H100.", "HISS single point with a search for lower states in our DFT code, 4 runs (192 to 193 atoms): 80 to 114 s each on one H100.", "TASK single point with a search for lower states in our DFT code, 3 runs (193 atoms): 18 to 27 s each on one H100.", "TASK single point with a search for lower states in our DFT code (192 atoms): 144 s on 32 vCPUs (AMD EPYC)."]}